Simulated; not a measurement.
{"formula": "La2ThS5", "space_group": "Pnma", "property": "effective masses", "method": {"name": "r²SCAN without spin–orbit coupling or phonons, as the bare bands' conductivity masses, averaged over each edge's carriers at 300 K", "program": "The DFT code and BoltzTraP2 26.3.1", "known_error": "We have no test on the bands of thorium, whose masses depend strongly on the functional."}, "notes": ["A carrier's mass is the harmonic mean over directions.", "The distance to the next band is the least at one k-point, among the states within 0.1 eV of the edge.", "In reality an actinide's 5f bands are much changed by spin–orbit coupling and by correlation, which are left out, so the figures for any edge that is made of them are only a rough guide.", "The remaining notes are on the crystal's structure and ground state.", "The gap in r²SCAN is typically 20 to 30% too narrow, by our tests."], "values": {"electron_mass_mₑ": 0.82, "electron_masses_by_direction_mₑ": {"along b": 0.7, "along a": 0.77, "along c": 1.1}, "electron_density_of_states_mass_mₑ": 0.8, "effective_density_of_conduction_states_at_300_K_per_cm3": 1.8e+19, "conduction_bottom_at": "Γ", "distance_to_the_next_conduction_band_eV": 0.3, "hole_mass_mₑ": 0.87, "hole_masses_by_direction_mₑ": {"along c": 0.74, "along a": 0.87, "along b": 1.0}, "hole_density_of_states_mass_mₑ": 0.83, "effective_density_of_valence_states_at_300_K_per_cm3": 1.9e+19, "valence_top_at": "Γ", "distance_to_the_next_valence_band_eV": 0.04}, "structure": {"cell": {"a": 12.184, "b": 8.385, "c": 7.647}, "sites": [["La", "8d", 0.1767, 0.001, 0.0227], ["Th", "4c", 0.0087, 0.25, 0.5721], ["S", "4c", 0.0022, 0.25, 0.9549], ["S", "4c", 0.1878, 0.25, 0.3324], ["S", "4c", 0.2847, 0.25, 0.8045], ["S", "8d", 0.0974, 0.5403, 0.6625]], "relaxed_in": "r²SCAN", "starting_structure": "a calculated one from the Materials Project"}, "ground_state": {"method": "r²SCAN", "program": "dft", "energy_above_hull_meV_per_atom": 0, "magnetic_order": "none"}, "run_times": {"this_property": ["r²SCAN single point with band energies, 6 runs (32 atoms, 18 k-points): from 23 s (bands at 20 k-points) to 1.9 min (bands at 320 k-points) on 16 vCPUs (AMD EPYC), summing to 8.2 min.", "BoltzTraP2, band interpolation and Boltzmann transport (32 atoms, 8 bands, 412 irreducible k-points): 6 s on 4 vCPUs (Intel Xeon).", "Together these used 2.2 vCPU-hours."]}}